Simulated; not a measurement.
{"formula": "EuMnI4", "space_group": "P2/m", "property": "magnetic ordering temperature, exchange couplings and magnons", "method": {"name": "r²SCAN+U (U = 5.4 eV on Eu and 1.7 eV on Mn) linear response, with a classical Monte Carlo", "program": "The DFT code and UppASD 6.0.2", "known_error": "It gave 0.5 to 2.9 times the measured one, and came within a quarter for none."}, "notes": ["These values belong to the calculated collinear order, which may well not be the real one, and another order would have others.", "The spins are turned slightly, with all the electrons free to relax, and the energy is mapped on E = −Σ J e·e over pairs of unit vectors, so a positive J favours parallel spins.", "The magnons are from linear spin-wave theory without anisotropy.", "The Curie–Weiss temperature is much rougher than an ordering temperature, and can have the wrong sign where couplings compete.", "A coupling's neighbours are the number of such pairs that an atom of its first site has, on average.", "With a U the couplings and magnons may still be too strong. Classical spins order too low, which can hide that in the temperature.", "The values leave out spin–orbit coupling.", "The remaining notes are on the crystal's structure and ground state.", "r²SCAN can make the volume of a compound of divalent Eu 5% too small.", "r²SCAN puts europium's filled 4f states too high, so the real gap may be much wider than r²SCAN's.", "With spin–orbit coupling a gap in r²SCAN+U+rVV10 is usually too narrow, so it needn't be nearer the real one than the gap without.", "r²SCAN+U+rVV10 can choose the wrong magnetic order, or give one to a crystal that really has none."], "caution": "The crystal's structure or ground state is in some doubt; see the notes after the results.", "structure": {"cell": {"a": 6.918, "b": 4.338, "c": 7.695, "beta": 89.35}, "sites": [["Eu", "1a", 0, 0, 0], ["Mn", "1f", 0, 0.5, 0.5], ["I", "2m", 0.2418, 0, 0.6428], ["I", "2n", 0.2625, 0.5, 0.1917]], "relaxed_in": "r²SCAN+U+rVV10 (U = 1.7 eV on Mn)", "starting_structure": "a calculated one, made by putting other elements into a structure from the Materials Project or the Crystallography Open Database and relaxing it with the learned potential PET-OMat"}, "values": {"neel_temperature_K": 10, "mean_field_temperature_K": 16, "curie_weiss_temperature_K": -3.0, "model_keeps_the_order": true, "magnon_bandwidth_meV": 2.6, "fastest_magnon_speed_km_per_s": 0.39, "slowest_magnon_speed_km_per_s": 0.32, "mean_spins_with_what_they_induce_μB": {"Eu": 7.0, "Mn": 4.99}, "chief_couplings": [{"pair": "Eu–Eu", "distance_Å": 4.34, "neighbours": 2, "spins": "parallel", "J_meV": 0.72}, {"pair": "Mn–Mn", "distance_Å": 4.34, "neighbours": 2, "spins": "parallel", "J_meV": 0.88}, {"pair": "Mn–Mn", "distance_Å": 8.17, "neighbours": 4, "spins": "opposed", "J_meV": -0.09}, {"pair": "Mn–Mn", "distance_Å": 8.68, "neighbours": 2, "spins": "parallel", "J_meV": -0.16}, {"pair": "Mn–Mn", "distance_Å": 8.83, "neighbours": 4, "spins": "parallel", "J_meV": -0.07}, {"pair": "Eu–Mn", "distance_Å": 4.42, "neighbours": 4, "spins": "opposed", "J_meV": -0.57}]}, "ground_state": {"method": "r²SCAN+U+rVV10", "program": "dft", "energy_above_hull_meV_per_atom": 33, "magnetic_order": "antiferromagnetic", "kind_of_order_is_decided_in_this_method": false}, "notes_on_the_results": {"notes": ["Europium's couplings are weak, so they can be sensitive to the PAW data, to the U, and to the orbitals on which that acts, which here are orthogonalised pseudo-atomic ones.", "In this calculation it is an insulator.", "All of one atom's couplings add up to: Eu +3.80, Mn +4.20 meV. In such a sum each counts as positive where it favours this order. The model fades them out between 7 and 14 Å, and each sum is of the faded ones, though the chief couplings are given whole. In the model, parallel spins lie 2.5 meV per spin above this order, with the structure held.", "In the model this order is stable against every small turn, so no spiral, canting or other order lies lower.", "The response is on a k-mesh of 48 points, with a smearing of 0.05 eV.", "With the same couplings, quantum spins that all had one S would have mean-field and Curie–Weiss temperatures (S + 1)/S times as large as these classical ones. But the model's moments differ in size, and if the real spins do too, no such factor holds.", "The remaining notes are on the crystal's structure and ground state.", "The magnetic order is undecided, since the lowest states are too close to rank with confidence."]}, "run_times": {"this_property": ["r²SCAN+U single point (12 atoms, 36 k-points, spin-polarised, light settings): 40 s on 4 vCPUs (Intel Xeon).", "r²SCAN+U single point with exchange couplings (12 atoms, 48 k-points, spin-polarised): 6.9 min on 16 vCPUs (Intel Xeon).", "UppASD, classical Heisenberg Monte Carlo temperature scan with the model's ground state and spin waves (4 spins and 200 couplings per cell, supercells of some thousands of spins): 1.8 min on 2 vCPUs (AMD EPYC).", "Together these used 1.9 vCPU-hours."]}}